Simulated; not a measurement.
{"formula": "MgGa2TeS6", "space_group": "C2/c", "property": "band gap", "method": {"name": "HSE06, without phonons or spin–orbit coupling, but for the values that name the coupling", "program": "dft", "known_error": "In our tests on 150 semiconductors to which it gave 1 to 4 eV, HSE06 missed the measured gap by 0.3 eV on average, and was up to about 1 eV too narrow in ionic ones."}, "notes": ["HSE06's band edges were sought on its k-mesh, at points where the ground state's bands lie at or near their edges, and where its own levels pointed to a narrower gap. So a place that symmetry doesn't fix is usually taken from those bands, and is only rough.", "The change that spin–orbit coupling makes to the gap is from HSE06 made self-consistent with it.", "In our tests on 16 gaps under 4 eV, HSE06 with the coupling was 0.2 eV narrower than measured on average, and it can be 1 eV narrower in an ionic crystal.", "Coordinates of k are in the reciprocal axes of the conventional cell."], "structure": {"cell": {"a": 12.417, "b": 10.744, "c": 6.735, "beta": 104.37}, "sites": [["Mg", "4e", 0, 0.0982, 0.25], ["Ga", "8f", 0.196, 0.4077, 0.2444], ["Te", "4e", 0, 0.7362, 0.25], ["S", "8f", 0.1072, 0.0937, 0.6362], ["S", "8f", 0.1368, 0.2206, 0.1112], ["S", "8f", 0.1366, 0.4304, 0.534]], "relaxed_in": "r²SCAN", "starting_structure": "a calculated one from the Alexandria database"}, "values": {"band_gap_eV": 2.3, "gap_type": "indirect", "valence_top_at": "near k = (1.05, 0, −0.36)", "conduction_bottom_at": "near k = (0.49, 0, −0.16)", "least_direct_gap_eV": 2.37, "least_direct_gap_at": "zone-boundary point k = (1, 0, 0)", "band_gap_with_spin_orbit_eV": 2.23, "least_direct_gap_with_spin_orbit_eV": 2.3}, "ground_state": {"method": "r²SCAN", "program": "dft", "energy_above_hull_meV_per_atom": 72, "band_gap_eV": 1.73, "band_gap_with_spin_orbit_eV": 1.68, "magnetic_order": "none"}, "run_times": {"this_property": ["HSE06 single point with band energies, 2 runs (20 atoms): 23 s (12 k-points, bands at 2 k-points) and 46 s (30 k-points, bands at 13 k-points) on 16 vCPUs (AMD EPYC).", "HSE06+SOC single point with band energies (20 atoms, 12 k-points, bands at 2 k-points): 83 s on 32 vCPUs (AMD EPYC).", "Together these used 63 vCPU-minutes."]}}